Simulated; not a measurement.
{"formula": "CoP3O9", "space_group": "Pccn", "property": "effective masses", "method": {"name": "r²SCAN+U without spin–orbit coupling or phonons, as the bare bands' conductivity masses, averaged over each edge's carriers at 300 K", "program": "The DFT code and BoltzTraP2 26.3.1"}, "notes": ["A carrier's mass is the harmonic mean over directions.", "The distance to the next band is the least at one k-point, among the states within 0.1 eV of the edge.", "The moments are held in their order, which a real crystal may have lost at 300 K. Another order, even of nearly the same energy, can halve or double a heavy mass.", "Values are capped at 50 mₑ. A heavier mass is only rough, and the interpolation's noise can make it far too light.", "These masses can depend strongly on the U, and with the same U two codes differed by a quarter in one of our tests. Real carriers in such a crystal may hop as small polarons, which are left out.", "Coordinates of k are in the reciprocal axes of the conventional cell.", "The remaining notes are on the crystal's structure and ground state.", "In our tests on oxides, the gap in r²SCAN with a U missed measured ones by 0.5 eV on average, and was about as often too wide as too narrow.", "r²SCAN+U can choose the wrong magnetic order, or give one to a crystal that really has none."], "caution": "Some of these results are doubtful; see the notes after them.", "structure": {"cell": {"a": 6.311, "b": 10.652, "c": 9.693}, "sites": [["Co", "4a", 0, 0, 0], ["P", "4c", 0.25, 0.25, 0.0727], ["P", "8e", 0.1393, 0.6321, 0.7941], ["O", "4d", 0.25, 0.75, 0.2207], ["O", "8e", 0.0892, 0.1911, 0.6767], ["O", "8e", 0.1116, 0.5298, 0.6914], ["O", "8e", 0.1532, 0.1506, 0.9842], ["O", "8e", 0.2468, 0.6006, 0.9264]], "relaxed_in": "r²SCAN+U (U = 2.3 eV on Co)", "starting_structure": "a calculated one from the Materials Project"}, "values": {"electron_mass_mₑ": "over 50", "electron_masses_by_direction_mₑ": {"along b": "over 50", "along c": "over 50", "along a": "over 50"}, "electron_density_of_states_mass_mₑ": 20, "effective_density_of_conduction_states_at_300_K_per_cm3": 2.2e+21, "conduction_bottom_at": "zone-boundary point k = (0.5, 0, 0)", "distance_to_the_next_conduction_band_of_its_spin_eV": 0.0, "hole_mass_mₑ": 10, "hole_masses_by_direction_mₑ": {"along b": 8.0, "along a": 12, "along c": 13}, "hole_density_of_states_mass_mₑ": 11, "effective_density_of_valence_states_at_300_K_per_cm3": 9.6e+20, "valence_top_at": "zone-boundary point k = (0.5, 0, 0)", "distance_to_the_next_valence_band_of_its_spin_eV": 0.0}, "ground_state": {"method": "r²SCAN+U", "program": "dft", "energy_above_hull_meV_per_atom": 0, "magnetic_order": "antiferromagnetic", "kind_of_order_is_decided_in_this_method": false}, "notes_on_the_results": {"notes": ["Electrons, whose edge lies at the zone-boundary point k = (0.5, 0, 0): 53 mₑ along b, 69 along c and 240 along a, with a harmonic mean of 80. Their density-of-states mass, with all bands and valleys, is 20.0 mₑ. At the edge's own wavevector, the next band of its spin lies 0.05 eV higher. Among the states within 0.1 eV of the edge, that vertical distance falls to zero.", "The gap of these bands, 1.91 eV, is well under HSE06's, 3.28, but HSE06 can overstate the gaps of such compounds, so either may be the nearer."], "on_the_method": {"known_error": "We have no test on magnets or on bands as narrow as its electrons' and holes', whose masses depend strongly on the functional and the U, and whose real carriers often hop as small polarons."}}, "run_times": {"this_property": ["r²SCAN+U single point with band energies, 7 runs (52 atoms, 60 k-points, spin-polarised): from 35 s (bands at 32 k-points) to 4.0 min (bands at 160 k-points) on 16 vCPUs, summing to 16 min.", "BoltzTraP2, band interpolation and Boltzmann transport (52 atoms, 28 bands, 470 irreducible k-points): 6 s on 4 vCPUs (Intel Xeon).", "Together these used 4.2 vCPU-hours."]}}